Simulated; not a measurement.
{"formula": "K2Fe(CO3)2", "space_group": "C2/m", "property": "relaxed structure and formation energy", "method": {"name": "r²SCAN+U (U = 2.5 eV on Fe)", "program": "dft", "known_error": "On oxides and halides with a U in our tests, it missed measured formation enthalpies by 0.03 eV per atom and volumes by 1% on average. Its competing phases and elements may have used any of our builds. Put on one zero, their energies agreed within 0.13 meV per atom in nine of ten, but about one magnetic run in fifty ended in another state."}, "notes": ["A learned potential took the relaxation's first steps, and DFT finished it. No distortion of lower symmetry was looked for, except any that an order of spins or orbitals brings, so the crystal may be unstable against one.", "The hull is built from a list of measured and predicted phases of these elements, in the same method. Most of those were relaxed by a learned potential and then loosely by DFT, which in a few left the potential's cell as it was.", "The energies of the metals with a U, and of O₂, F₂ and Cl₂, each have a shift that is fitted to measured formation enthalpies.", "A label such as O1 counts that element's sites, in the structure's order.", "The formation energy is relative to bcc K, Fe's fitted energy, graphite and O₂'s fitted energy.", "Our list of phases has no other structure of this formula, so none was compared.", "Its gap is called direct or indirect in the zone of the magnetic cell, which is twice as large as the crystal's primitive cell and folds its bands.", "In our tests on oxides, the gap in r²SCAN with a U missed measured ones by 0.5 eV on average, and was about as often too wide as too narrow.", "r²SCAN+U can choose the wrong magnetic order, or give one to a crystal that really has none.", "With a U, an order of the d orbitals can distort a crystal far more than it really does."], "caution": "Some of these results are doubtful; see the notes after them.", "structure": {"cell": {"a": 9.026, "b": 5.229, "c": 6.498, "beta": 118.85}, "sites": [["K", "4i", 0.2112, 0, 0.6299], ["Fe", "2a", 0, 0, 0], ["C", "4i", 0.4024, 0, 0.2162], ["O", "4i", 0.2619, 0, 0.2244], ["O", "8j", 0.0259, 0.2863, 0.7803]], "relaxed_in": "r²SCAN+U (U = 2.5 eV on Fe)", "before_relaxation": {"source": "a calculated one, made by putting other elements into a structure from the Materials Project or the Crystallography Open Database and relaxing it with the learned potential PET-OMat", "space_group": "R-3m", "cell": {"a": 5.259, "c": 17.879}, "sites": [["K", "6c", 0, 0, 0.2095], ["Fe", "3a", 0, 0, 0], ["C", "6c", 0, 0, 0.4046], ["O", "18h", 0.143, 0.857, 0.5935]]}}, "values": {"formation_energy_eV_per_atom": -1.823, "energy_above_hull_meV_per_atom": 0, "band_gap_eV": 3.13, "gap_is_direct": true, "least_direct_gap_eV": 3.13, "density_g_per_cm3": 3.14, "volume_Å3_per_atom": 12.21, "magnetic_order": "antiferromagnetic", "kind_of_order_is_decided_in_this_method": true, "net_moment_μB_per_formula_unit": 0.0, "dimensions_of_bonding": 3, "is_polar": false, "nearest_neighbours_Å": {"C–O": 1.29, "Fe–O": 2.09, "K–O": 2.75}, "neighbours": {"K": "9 O at 2.75 to 2.90 Å, 4 C (1 at 3.13, 2 at 3.14 and 1 at 3.34 Å) and 3 K (1 at 3.34 and 2 at 3.36 Å) [3 more O at 3.58 to 3.66 Å]", "Fe": "6 O (2 at 2.09 and 4 at 2.16 Å) [FeO₆ octahedron]", "C": "3 O at 1.29 Å and 4 K (1 at 3.13, 2 at 3.14 and 1 at 3.34 Å)", "O1": "1 C at 1.29 Å, 1 Fe at 2.09 Å (C–O–Fe 140°) and 3 K (2 at 2.75 and 1 at 2.88 Å)", "O2": "1 C at 1.29 Å, 1 Fe at 2.16 Å (C–O–Fe 144°) and 3 K (1 at 2.75, 1 at 2.76 and 1 at 2.90 Å)"}, "shortest_distances_of_other_pairs_Å": {"K–Fe": 3.59}, "lowest_mixture_of_other_formulas": [{"formula": "K2CO3", "space_group": "P2_1/c", "share_of_atoms": 0.545, "formation_energy_eV_per_atom": -1.988, "structure_is_from": "the Materials Project"}, {"formula": "FeCO3", "space_group": "C2/c", "share_of_atoms": 0.455, "formation_energy_eV_per_atom": -1.61, "structure_is_from": "the Materials Project"}], "energy_above_that_mixture_meV_per_atom": -7}, "notes_on_the_results": {"notes": ["The crystal's relaxation began in space group R-3m with 11 atoms in the primitive cell, and didn't keep that symmetry.", "Through its 6 O, Fe shares corners with 6 C. Through its 3 O, C shares corners with 3 Fe. That count leaves out K.", "The relaxed crystal is itself among the listed phases, one from our own calculations.", "Occupations of the d shells' natural orbitals, out of 1 for each spin, with U = 2.5 eV on Fe: Fe, majority 1.00 × 3, 0.99 × 2 and minority 0.99, 0.09, 0.07, 0.04 × 2.", "The electrons with a U may settle in several states, and this is the lowest that a search found in this cell. The orbitals with a U have less symmetry than the starting structure, and the atoms were free to follow."]}, "run_times": {"relaxation_and_ground_state": ["r²SCAN+U single point, 17 runs: from 6 s (11 atoms, 72 k-points, light settings) to 34 s (11 atoms, 90 k-points, spin-polarised) on 4 vCPUs (Intel Xeon), summing to 4.3 min.", "r²SCAN+U single point, 2 runs (22 atoms, spin-polarised, light settings): 8 s (36 k-points) and 24 s (48 k-points) on 16 vCPUs (Intel Xeon).", "r²SCAN+U search for the lowest filling of the orbitals, 4 runs (spin-polarised, light settings): from 45 s (11 atoms, 3×3×3 k-mesh) to 58 s (11 atoms, 25 k-points) on 4 vCPUs (Intel Xeon), summing to 3.4 min.", "r²SCAN+U relaxation, 6 runs (spin-polarised): from 8 s (11 atoms, 72 k-points, 3 steps) to 2.3 min (22 atoms, 144 k-points, 9 steps) on 16 vCPUs (Intel Xeon), summing to 4.7 min.", "r²SCAN+U single point with band energies, 2 runs (22 atoms, 144 k-points, spin-polarised): 30 s (bands at 45 k-points) and 42 s (bands at 145 k-points) on 16 vCPUs (Intel Xeon).", "Together these used 2.2 vCPU-hours."]}}